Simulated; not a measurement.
{"material": "Li on Ga₂AsSb(001)", "family": "semiconductors under one contact", "design": {"semiconductor": "Ga2AsSb", "face": "(001)", "contact": "Li"}, "name": "Li on Ga₂AsSb(001)", "semiconductor": "Ga2AsSb", "semiconductor_face": "(001)", "contact": "Li", "contact_structure": "bcc", "contact_space_group": "Im-3m", "spin": "none, so any magnetic order is left out", "terminating_element": null, "segregated_element": null, "method": "Periodic cells of alternating semiconductor and contact, each with two interfaces and its own orientation of the contact, which takes the strain. The learned potential PET-MAD chose each cell's endings and arrangement. Our DFT code then relaxed all but the semiconductor's middle in r²SCAN (PAW, 480 eV). A barrier joins r²SCAN's Fermi level to the bulk's HSE06 band edges through the electrostatic potential in that middle, with spin–orbit coupling in the valence edge. It and the interface energy are means of the cell's two interfaces. The interface energy is against the bulk semiconductor and the strained contact, whose strain energy is the learned potential's, at the chemical potentials given, which are in the middle of any range that is left free, and against the pure element for any added atoms. That with no reservoir has each cell at the potentials that favour it least, of those that the two crystals allow with the difference between the two mixed elements held as given. A relaxation has settled once its forces are under 0.12 eV/Å and the next step promises under 0.03 eV, or once they are under 0.35 eV/Å and two steps have gained under 0.03 eV.", "check_against_measurements": {"summary": "The calculated electron barriers were compared with 84 published values, for cleanly laid metals and a few silicides on 16 semiconductors, and their difference between two semiconductors under one contact was 0.42 eV off (root mean square), or 0.38 eV without two partly finished cases. Diamond, SiC, GaN and ZnO were then set aside, as their barriers had been 0.6 to 1.2 eV off in separate checks of changing the contact, and on the other eleven it was 0.30 eV off, against 0.58 eV for predicting none, with barriers that were 0.16 eV too low on average, and nearly 0.4 eV on ZnS, ZnTe and CdTe. The difference between two contacts on one III–V crystal was worse than predicting none, and so was that between two nitrides or other such compounds on Si or Ge. On Ge, counting a later comparison, six of the seven contacts that were calculated under 0.35 eV measure 0.49 to 0.60. The ordered alloys, InAs, GaSb, AlSb, AlP, BP, BAs, BeTe, CdSe, the polar faces of CdS, compound contacts on any of these but Si and Ge, hole barriers, interface energies and the effect of changing the face are unchecked.", "properties": {"electron barrier": {"bar": "missed, with an error in a change of 0.42 eV, against a bar of 0.40 and 1.50 for predicting no change, once two partly finished cases are counted", "least_change_taken_as_resolved": "0.45 eV"}}, "failed": {"a barrier's change between two contacts on one III–V crystal": "an error in a change of 0.22 eV, against a bar of 0.40 and 0.17 for predicting no change", "a barrier's change between two nitrides or other such compounds on Si or Ge": "an error in a change of 0.36 eV, against a bar of 0.40 and 0.26 for predicting no change"}}, "notes": ["arsenic's chemical potential is against its layers as r²SCAN relaxed them, which lie much further apart than in grey arsenic", "every interface is clean and at 0 K; the search lets the outer 3 to 4 Å of each crystal mix, which for a reactive metal can take up most or all of the contact, as that may be only 11 Å thick", "the search is short and can miss the lowest arrangement, and the barriers have no image lowering or band bending", "the k-mesh is shifted to leave out the zone's centre, so states at a band's very edge aren't sampled; a negative barrier means that the Fermi level lies in the band, and its size is rough", "VASP supplied the band edges' small steps from the k-mesh to the true extrema, and the spin–orbit shift", "the two mixed elements' chemical potentials differ as the energies of formation of GaAs and GaSb do, or as nearly as the contact allows", "Ga₂AsSb is an ordered crystal, which stands for the alloy with equal parts", "a parent compound's calculated gap is 0.2 to 0.4 eV too narrow, so this crystal's is probably narrower than the real alloy's"], "caution": "Some of these results are doubtful; see the notes after them.", "electron_barrier_eV": -0.38, "hole_barrier_eV": 0.79, "hse06_band_gap_eV": 0.41, "interface_energy_J_per_m2": -2.37, "interface_energy_with_no_reservoir_J_per_m2": -2.22, "values_are": "means over the cells", "cells_without_a_result": 0, "barrier_standard_error_eV": 0.11, "barrier_standard_error_is": "from the difference between a cell's two interfaces", "chemical_potentials_against_the_elements_eV": {"Ga": -0.2, "As": -0.63, "Sb": -0.2, "Li": 0.0}, "cells": [{"contact_face": "(211)", "contact_strains_percent": [0.1, -1.9], "area_angstrom2": 87.2, "formula": "As25Ga44Li55Sb26", "electron_barrier_eV": -0.28, "hole_barrier_eV": 0.69, "interface_energy_J_per_m2": -2.57, "depth_of_the_deepest_atom_whose_bonding_differs_from_the_bulks_angstrom": 4.3, "k_mesh": [6, 2, 1], "largest_force_eV_per_angstrom": 0.045, "relaxation_settled": true, "thickest_mixed_layer_angstrom": 8.1, "contact_atoms": 55, "contact_atoms_over_3.6_angstrom_from_the_semiconductors": 0, "structure_from_the_learned_potential": {"lattice_angstrom": [[4.176, 4.176, 0.0], [-12.527, 8.351, 0.0], [-1.925, 4.127, 37.689]], "species": ["As", "Sb", "Li", "Li", "Li", "Li", "As", "Li", "Li", "Li", "Ga", "Li", "Ga", "As", "As", "Li", "Li", "Li", "Li", "Li", "Li", "Ga", "Ga", "Li", "Li", "Li", "Sb", "Sb", "Sb", "Li", "Sb", "Sb", "Ga", "Ga", "Ga", "Ga", "Ga", "As", "As", "As", "As", "As", "Ga", "Ga", "Ga", "Ga", "Ga", "Sb", "Sb", "Sb", "Sb", "Sb", "Ga", "Ga", "Ga", "Ga", "Ga", "As", "As", "As", "As", "As", "Ga", "Ga", "Ga", "Ga", "Ga", "Sb", "Sb", "Sb", "Sb", "Sb", "Ga", "Ga", "Ga", "Ga", "Ga", "As", "As", "As", "As", "As", "Ga", "Ga", "Ga", "Ga", "Ga", "Sb", "Sb", "Sb", "Sb", "Sb", "Ga", "Ga", "Ga", "Ga", "Ga", "Li", "As", "As", "As", "As", "As", "Li", "Li", "Li", "Ga", "Ga", "Ga", "Li", "Ga", "Li", "Li", "Li", "Li", "Sb", "Sb", "Ga", "Li", "Li", "Li", "Li", "Li", "Li", "Sb", "Sb", "Li", "Li", "Li", "Li", "Sb", "As", "Li", "Li", "Li", "Li", "Li", "Li", "Li", "Li", "Li", "Li", "Li", "Li", "Li", "Li", "Li", "Li", "Li", "Li"], "cartesian_positions_angstrom": [[-3.401, 7.253, -16.935], [-2.917, 2.598, -16.206], [-11.363, 8.924, -16.607], [-8.655, 10.759, -14.657], [-5.521, 5.937, -16.6], [-0.425, 4.725, -15.283], [1.316, 2.57, -14.839], [-1.87, 7.556, -14.821], [-0.965, 1.406, -14.426], [-7.642, 8.169, -15.448], [-10.484, 6.404, -15.971], [-9.17, 3.974, -14.771], [-10.176, 8.331, -14.387], [-1.876, 5.267, -13.329], [-6.297, 6.056, -14.171], [-3.603, 2.837, -13.175], [-10.467, 10.094, -12.414], [-4.14, 6.092, -12.865], [0.026, 3.682, -12.783], [-8.057, 7.501, -12.885], [-6.434, 10.572, -12.474], [-6.401, 5.242, -11.773], [-2.013, 6.964, -11.489], [-10.462, 8.42, -10.3], [-2.076, 4.185, -10.859], [-6.253, 8.268, -10.364], [-8.336, 10.417, -10.476], [-0.066, 2.058, -10.466], [0.183, 6.282, -10.262], [2.097, 4.097, -10.449], [-8.486, 6.246, -10.394], [-4.245, 6.229, -10.166], [-12.56, 8.321, -8.705], [-8.334, 8.418, -8.667], [-0.048, 4.081, -8.688], [-4.138, 4.11, -8.577], [-4.138, 8.392, -8.625], [-10.452, 8.362, -7.322], [-2.074, 8.359, -7.266], [-6.266, 8.369, -7.283], [2.075, 4.167, -7.32], [-2.06, 4.189, -7.238], [-6.268, 10.455, -5.905], [-2.087, 6.278, -5.884], [-6.266, 6.268, -5.895], [-10.439, 10.452, -5.91], [-2.084, 2.085, -5.899], [-8.351, 6.264, -4.326], [0.0, 6.264, -4.326], [-4.176, 6.264, -4.326], [-8.351, 10.439, -4.326], [0.0, 2.088, -4.326], [-8.351, 8.351, -2.748], [-4.176, 4.176, -2.748], [-4.176, 8.351, -2.748], [0.0, 0.0, -2.748], [0.0, 4.176, -2.748], [-10.439, 8.351, -1.374], [-2.088, 8.351, -1.374], [-6.264, 8.351, -1.374], [2.088, 4.176, -1.374], [-2.088, 4.176, -1.374], [-6.264, 10.439, 0.0], [-2.088, 6.264, 0.0], [-6.264, 6.264, 0.0], [-10.439, 10.439, 0.0], [-2.088, 2.088, 0.0], [-8.351, 6.264, 1.579], [0.0, 6.264, 1.579], [-4.176, 6.264, 1.579], [-8.351, 10.439, 1.579], [0.0, 2.088, 1.579], [-8.351, 8.351, 3.158], [-4.176, 4.176, 3.158], [-4.176, 8.351, 3.158], [0.0, 0.0, 3.158], [0.0, 4.176, 3.158], [-10.439, 8.351, 4.531], [-2.088, 8.351, 4.531], [-6.264, 8.351, 4.531], [2.088, 4.176, 4.531], [-2.088, 4.176, 4.531], [-6.265, 10.431, 5.917], [-2.082, 6.27, 5.898], [-6.224, 6.264, 5.888], [-10.477, 10.438, 5.878], [-2.094, 2.092, 5.896], [0.003, 6.302, 7.494], [-0.012, 2.093, 7.498], [-4.161, 6.286, 7.5], [-8.398, 10.352, 7.51], [-8.314, 6.222, 7.526], [-0.04, 4.226, 9.042], [-4.174, 4.201, 9.073], [-12.492, 8.327, 9.041], [-4.127, 8.31, 9.185], [-8.332, 8.252, 9.204], [-6.258, 10.333, 9.34], [2.063, 4.285, 10.446], [-2.071, 4.327, 10.516], [-1.981, 8.341, 10.675], [-10.486, 8.309, 10.612], [-6.254, 8.17, 10.693], [0.381, 2.131, 10.895], [-3.988, 6.188, 10.964], [-9.111, 10.51, 11.034], [-2.789, 2.216, 11.684], [-6.527, 6.148, 12.288], [-1.22, 6.362, 12.173], [-6.07, 10.209, 12.225], [1.97, 3.787, 13.034], [-11.107, 8.692, 13.131], [-8.415, 8.032, 12.33], [-2.333, 4.419, 13.45], [-5.323, 4.446, 13.777], [-0.573, 2.32, 13.527], [-8.554, 10.378, 13.737], [-8.126, 5.71, 14.184], [-3.601, 7.045, 13.691], [0.74, 5.583, 14.361], [1.616, 2.285, 15.496], [-6.303, 8.195, 14.293], [-0.537, 0.258, 15.371], [-1.27, 6.705, 15.914], [-3.556, 5.031, 16.009], [-6.432, 8.27, 17.442], [-1.424, 3.297, 15.92], [-6.074, 5.924, 15.953], [-8.842, 8.506, 15.652], [-3.958, 7.865, 16.24], [1.101, 4.8, 17.277], [-11.04, 8.56, 17.125], [3.374, 3.262, 17.813], [0.353, 7.35, 18.052], [-8.52, 6.3, 16.988], [0.164, 2.14, 17.95], [-1.548, 4.919, 18.206], [-6.707, 10.645, 15.655], [-1.97, 2.013, 19.897], [-4.69, 6.08, 18.576], [-9.026, 8.74, 18.684], [1.494, 3.475, 19.873], [-4.809, 8.919, 19.715], [-6.545, 10.726, 18.576], [-3.952, 4.097, 20.983], [-7.09, 7.095, 19.946], [2.69, 1.331, 21.556], [-2.279, 6.86, 20.497], [-5.336, 9.332, 22.419], [0.898, 0.27, 19.91]]}, "structure_relaxed_in_r2scan": {"lattice_angstrom": [[4.176, 4.176, 0.0], [-12.527, 8.351, 0.0], [-1.816, 3.967, 37.586]], "species": ["As", "Sb", "Li", "Li", "Li", "Li", "As", "Li", "Li", "Li", "Ga", "Li", "Ga", "As", "As", "Li", "Li", "Li", "Li", "Li", "Li", "Ga", "Ga", "Li", "Li", "Li", "Sb", "Sb", "Sb", "Li", "Sb", "Sb", "Ga", "Ga", "Ga", "Ga", "Ga", "As", "As", "As", "As", "As", "Ga", "Ga", "Ga", "Ga", "Ga", "Sb", "Sb", "Sb", "Sb", "Sb", "Ga", "Ga", "Ga", "Ga", "Ga", "As", "As", "As", "As", "As", "Ga", "Ga", "Ga", "Ga", "Ga", "Sb", "Sb", "Sb", "Sb", "Sb", "Ga", "Ga", "Ga", "Ga", "Ga", "As", "As", "As", "As", "As", "Ga", "Ga", "Ga", "Ga", "Ga", "Sb", "Sb", "Sb", "Sb", "Sb", "Ga", "Ga", "Ga", "Ga", "Ga", "Li", "As", "As", "As", "As", "As", "Li", "Li", "Li", "Ga", "Ga", "Ga", "Li", "Ga", "Li", "Li", "Li", "Li", "Sb", "Sb", "Ga", "Li", "Li", "Li", "Li", "Li", "Li", "Sb", "Sb", "Li", "Li", "Li", "Li", "Sb", "As", "Li", "Li", "Li", "Li", "Li", "Li", "Li", "Li", "Li", "Li", "Li", "Li", "Li", "Li", "Li", "Li", "Li", "Li"], "cartesian_positions_angstrom": [[-3.437, 7.228, -16.875], [-3.047, 2.673, -16.053], [-11.366, 8.799, -16.74], [-8.765, 10.772, -14.8], [-5.528, 5.796, -16.697], [-0.562, 4.724, -15.32], [1.249, 2.551, -14.918], [-1.806, 7.481, -14.889], [-0.991, 1.266, -14.647], [-7.858, 8.05, -15.647], [-10.444, 6.413, -15.827], [-9.371, 3.865, -14.895], [-10.444, 8.331, -14.214], [-1.918, 5.256, -13.255], [-6.201, 5.91, -14.131], [-3.6, 2.912, -13.219], [-10.451, 10.264, -12.465], [-4.118, 6.299, -12.83], [-0.077, 3.572, -12.9], [-8.136, 7.245, -13.059], [-6.582, 10.378, -12.704], [-6.334, 5.191, -11.732], [-2.002, 6.911, -11.398], [-10.462, 8.285, -10.741], [-2.066, 4.127, -10.851], [-6.282, 8.321, -10.374], [-8.353, 10.413, -10.526], [-0.003, 2.096, -10.468], [0.202, 6.289, -10.193], [2.13, 4.143, -10.449], [-8.461, 6.222, -10.415], [-4.258, 6.231, -10.111], [-12.475, 8.318, -8.766], [-8.396, 8.423, -8.722], [-0.018, 4.078, -8.669], [-4.127, 4.115, -8.525], [-4.165, 8.422, -8.601], [-10.445, 8.355, -7.308], [-2.086, 8.362, -7.238], [-6.298, 8.375, -7.289], [2.122, 4.171, -7.335], [-2.037, 4.192, -7.211], [-6.271, 10.453, -5.909], [-2.085, 6.28, -5.874], [-6.266, 6.288, -5.899], [-10.433, 10.454, -5.924], [-2.08, 2.066, -5.908], [-8.351, 6.264, -4.326], [0.0, 6.264, -4.326], [-4.176, 6.264, -4.326], [-8.351, 10.439, -4.326], [0.0, 2.088, -4.326], [-8.351, 8.351, -2.748], [-4.176, 4.176, -2.748], [-4.176, 8.351, -2.748], [0.0, 0.0, -2.748], [0.0, 4.176, -2.748], [-10.439, 8.351, -1.374], [-2.088, 8.351, -1.374], [-6.264, 8.351, -1.374], [2.088, 4.176, -1.374], [-2.088, 4.176, -1.374], [-6.264, 10.439, 0.0], [-2.088, 6.264, 0.0], [-6.264, 6.264, 0.0], [-10.439, 10.439, 0.0], [-2.088, 2.088, 0.0], [-8.351, 6.264, 1.579], [0.0, 6.264, 1.579], [-4.176, 6.264, 1.579], [-8.351, 10.439, 1.579], [0.0, 2.088, 1.579], [-8.351, 8.351, 3.158], [-4.176, 4.176, 3.158], [-4.176, 8.351, 3.158], [0.0, 0.0, 3.158], [0.0, 4.176, 3.158], [-10.439, 8.351, 4.531], [-2.088, 8.351, 4.531], [-6.264, 8.351, 4.531], [2.088, 4.176, 4.531], [-2.088, 4.176, 4.531], [-6.271, 10.432, 5.93], [-2.098, 6.272, 5.91], [-6.23, 6.264, 5.907], [-10.477, 10.442, 5.901], [-2.096, 2.092, 5.907], [-0.003, 6.326, 7.473], [-0.016, 2.124, 7.5], [-4.171, 6.302, 7.494], [-8.397, 10.405, 7.509], [-8.336, 6.242, 7.511], [-0.026, 4.273, 9.054], [-4.211, 4.211, 9.1], [-12.527, 8.374, 9.08], [-4.148, 8.342, 9.195], [-8.371, 8.29, 9.192], [-6.263, 10.377, 9.389], [2.035, 4.308, 10.485], [-2.056, 4.386, 10.508], [-2.023, 8.453, 10.661], [-10.485, 8.356, 10.619], [-6.318, 8.227, 10.641], [0.434, 2.195, 10.934], [-3.924, 6.256, 10.909], [-9.177, 10.572, 11.18], [-2.787, 2.224, 11.682], [-6.278, 6.313, 12.325], [-1.178, 6.5, 12.193], [-6.09, 10.147, 12.343], [1.669, 4.112, 13.337], [-11.17, 8.711, 13.111], [-8.384, 8.031, 12.512], [-2.389, 4.463, 13.22], [-5.27, 4.642, 13.73], [-0.552, 2.31, 13.482], [-8.652, 10.463, 13.833], [-8.081, 5.768, 14.249], [-3.698, 7.196, 13.521], [1.405, 6.341, 15.031], [1.59, 2.277, 15.526], [-6.296, 8.171, 14.574], [-0.507, 0.261, 15.329], [-1.493, 6.943, 15.451], [-3.441, 4.927, 15.816], [-6.423, 8.258, 17.465], [-0.69, 4.206, 15.378], [-6.012, 5.793, 16.12], [-8.83, 8.537, 15.734], [-3.907, 7.755, 16.392], [1.18, 4.675, 17.374], [-11.046, 8.664, 17.223], [3.504, 3.012, 17.592], [0.258, 7.286, 17.877], [-8.422, 6.202, 16.987], [-0.423, 1.993, 17.563], [-1.667, 4.983, 18.049], [-6.611, 10.74, 15.593], [-2.094, 1.895, 19.872], [-4.654, 5.884, 18.612], [-8.994, 8.679, 18.771], [1.549, 2.756, 19.426], [-4.696, 8.748, 19.68], [-6.496, 10.712, 18.548], [-4.089, 4.02, 20.747], [-7.039, 6.808, 19.836], [2.814, 1.061, 21.59], [-2.341, 6.621, 20.405], [-5.359, 9.23, 22.432], [0.772, 0.093, 19.868]]}}, {"contact_face": "(110)", "contact_strains_percent": [6.4, -4.1], "area_angstrom2": 69.7, "formula": "As21Ga32Li49Sb17", "electron_barrier_eV": -0.42, "hole_barrier_eV": 0.83, "interface_energy_J_per_m2": -2.32, "rough_electron_barriers_at_the_semiconductors_upper_and_lower_faces_from_the_field_in_its_middle_eV": [-0.48, -0.36], "depth_of_the_deepest_atom_whose_bonding_differs_from_the_bulks_angstrom": 5.9, "k_mesh": [4, 2, 1], "largest_force_eV_per_angstrom": 0.102, "relaxation_settled": true, "thickest_mixed_layer_angstrom": 8.3, "contact_atoms": 49, "contact_atoms_over_3.6_angstrom_from_the_semiconductors": 0, "structure_from_the_learned_potential": {"lattice_angstrom": [[4.176, 4.176, 0.0], [-8.351, 8.351, 0.0], [5.764, -1.259, 36.698]], "species": ["Ga", "As", "Li", "Li", "Li", "Li", "Li", "Li", "Li", "Sb", "As", "Ga", "As", "Li", "Li", "Ga", "Li", "Ga", "Li", "Li", "Li", "Li", "Li", "Sb", "Sb", "Sb", "Sb", "Li", "Ga", "Ga", "Ga", "Li", "Ga", "As", "As", "As", "As", "Ga", "Ga", "Ga", "Ga", "Sb", "Sb", "Sb", "Sb", "Ga", "Ga", "Ga", "Ga", "As", "As", "As", "As", "Ga", "Ga", "Ga", "Ga", "Sb", "Sb", "Sb", "Sb", "Ga", "Ga", "Ga", "Ga", "As", "As", "As", "As", "Ga", "Ga", "Ga", "Ga", "Li", "Sb", "Sb", "Sb", "Sb", "Ga", "Ga", "Li", "Ga", "Li", "Ga", "Li", "Li", "As", "As", "As", "Li", "Li", "As", "Li", "Li", "Li", "Li", "Li", "Li", "Li", "Li", "Li", "As", "As", "Li", "Li", "Li", "Li", "Li", "Li", "Li", "Li", "Li", "Li", "Li", "Li", "Li", "Li", "Li", "Li"], "cartesian_positions_angstrom": [[2.976, 5.017, -17.105], [-2.949, 8.533, -16.401], [-8.285, 6.914, -15.646], [1.356, 1.104, -15.478], [-2.456, 6.029, -16.414], [0.452, 5.904, -15.992], [-5.448, 6.09, -15.396], [-3.982, 8.379, -14.032], [-1.13, 2.804, -15.242], [1.696, 3.966, -14.584], [-6.375, 7.803, -13.657], [-1.488, 7.509, -14.492], [-3.416, 4.146, -15.244], [-0.294, 0.322, -12.934], [-4.059, 5.199, -12.99], [-1.498, 5.046, -13.684], [-6.231, 10.333, -12.608], [-2.35, 9.881, -12.248], [-3.165, 2.242, -13.157], [-1.818, 4.164, -11.1], [-6.274, 8.252, -11.02], [-2.029, 7.089, -11.868], [2.029, 4.339, -10.619], [0.037, 2.06, -10.575], [-4.353, 10.472, -10.478], [-4.227, 6.219, -10.455], [0.095, 6.303, -10.423], [-2.186, 10.424, -8.804], [0.016, 0.116, -8.766], [-4.214, 8.377, -8.795], [-0.001, 4.112, -8.79], [-2.057, 6.288, -8.83], [-4.139, 4.142, -8.73], [-2.099, 8.356, -7.286], [-6.265, 8.392, -7.321], [2.088, 4.159, -7.384], [-2.061, 4.152, -7.307], [-2.085, 6.221, -5.863], [-6.267, 6.318, -5.863], [-6.26, 10.497, -5.906], [2.088, 6.208, -5.919], [0.0, 6.264, -4.326], [-4.176, 6.264, -4.326], [-4.176, 10.439, -4.326], [0.0, 2.088, -4.326], [-4.176, 4.176, -2.748], [-4.176, 8.351, -2.748], [0.0, 0.0, -2.748], [0.0, 4.176, -2.748], [-2.088, 8.351, -1.374], [-6.264, 8.351, -1.374], [2.088, 4.176, -1.374], [-2.088, 4.176, -1.374], [-2.088, 6.264, 0.0], [-6.264, 6.264, 0.0], [-6.264, 10.439, 0.0], [2.088, 6.264, 0.0], [0.0, 6.264, 1.579], [-4.176, 6.264, 1.579], [-4.176, 10.439, 1.579], [0.0, 2.088, 1.579], [-4.176, 4.176, 3.158], [-4.176, 8.351, 3.158], [0.0, 0.0, 3.158], [0.0, 4.176, 3.158], [-2.088, 8.351, 4.531], [-6.264, 8.351, 4.531], [2.088, 4.176, 4.531], [-2.088, 4.176, 4.531], [-2.172, 6.27, 5.879], [-6.309, 6.208, 5.921], [-6.217, 10.49, 5.887], [2.122, 6.259, 5.866], [-6.227, 8.41, 7.635], [-0.029, 6.329, 7.426], [-4.188, 6.361, 7.608], [-0.004, 1.994, 7.506], [-4.17, 10.438, 7.667], [-0.039, 4.166, 8.995], [-4.104, 4.207, 9.215], [-2.052, 6.377, 9.378], [-4.166, 8.461, 9.655], [2.012, 6.115, 9.278], [4.207, 4.154, 9.493], [-6.226, 9.368, 11.072], [-6.297, 6.59, 9.873], [-2.015, 4.088, 10.621], [-1.792, 8.45, 10.879], [1.85, 4.01, 10.628], [-4.404, 11.857, 12.02], [0.025, 2.348, 11.055], [-7.802, 9.587, 13.44], [-3.809, 6.766, 11.644], [-0.335, 5.798, 11.583], [-6.226, 5.896, 12.958], [1.043, 3.735, 13.279], [-5.433, 8.641, 13.842], [-3.209, 4.276, 12.961], [2.239, 5.943, 12.361], [-1.771, 7.404, 13.353], [-4.217, 11.922, 15.194], [-4.035, 6.397, 14.213], [0.39, 6.146, 14.018], [-1.754, 5.825, 15.411], [0.242, 8.051, 15.713], [-1.686, 10.359, 15.953], [-4.24, 10.688, 18.027], [0.819, 4.924, 16.229], [-3.663, 8.314, 15.899], [-6.928, 10.235, 15.838], [-1.336, 2.374, 14.907], [-1.791, 7.911, 18.064], [-3.737, 5.841, 17.84], [-6.001, 8.423, 17.898], [3.281, 5.795, 17.867], [0.745, 6.952, 18.863], [-1.716, 10.297, 19.525], [1.135, 3.022, 19.146], [-1.234, 4.567, 18.238]]}, "structure_relaxed_in_r2scan": {"lattice_angstrom": [[4.176, 4.176, 0.0], [-8.351, 8.351, 0.0], [5.773, -1.154, 36.641]], "species": ["Ga", "As", "Li", "Li", "Li", "Li", "Li", "Li", "Li", "Sb", "As", "Ga", "As", "Li", "Li", "Ga", "Li", "Ga", "Li", "Li", "Li", "Li", "Li", "Sb", "Sb", "Sb", "Sb", "Li", "Ga", "Ga", "Ga", "Li", "Ga", "As", "As", "As", "As", "Ga", "Ga", "Ga", "Ga", "Sb", "Sb", "Sb", "Sb", "Ga", "Ga", "Ga", "Ga", "As", "As", "As", "As", "Ga", "Ga", "Ga", "Ga", "Sb", "Sb", "Sb", "Sb", "Ga", "Ga", "Ga", "Ga", "As", "As", "As", "As", "Ga", "Ga", "Ga", "Ga", "Li", "Sb", "Sb", "Sb", "Sb", "Ga", "Ga", "Li", "Ga", "Li", "Ga", "Li", "Li", "As", "As", "As", "Li", "Li", "As", "Li", "Li", "Li", "Li", "Li", "Li", "Li", "Li", "Li", "As", "As", "Li", "Li", "Li", "Li", "Li", "Li", "Li", "Li", "Li", "Li", "Li", "Li", "Li", "Li", "Li", "Li"], "cartesian_positions_angstrom": [[3.076, 4.999, -17.148], [-2.952, 8.436, -16.457], [-8.193, 6.918, -15.788], [1.487, 1.05, -15.461], [-2.4, 5.832, -16.536], [0.425, 5.786, -15.917], [-5.355, 6.096, -15.582], [-3.858, 8.474, -14.05], [-1.086, 2.807, -15.202], [1.867, 3.881, -14.602], [-6.203, 7.682, -13.614], [-1.54, 7.378, -14.597], [-3.467, 4.08, -15.167], [-0.15, 0.126, -12.975], [-4.277, 5.454, -13.156], [-1.605, 5.05, -13.741], [-6.211, 10.277, -12.687], [-2.416, 9.858, -12.051], [-3.351, 2.141, -13.241], [-1.881, 4.142, -11.208], [-6.256, 8.291, -10.989], [-2.093, 7.165, -11.922], [1.996, 4.373, -10.806], [0.016, 2.044, -10.579], [-4.428, 10.541, -10.398], [-4.236, 6.228, -10.424], [0.063, 6.339, -10.436], [-2.218, 10.413, -8.833], [-0.055, 0.147, -8.743], [-4.246, 8.384, -8.763], [0.014, 4.136, -8.843], [-2.068, 6.32, -8.84], [-4.125, 4.151, -8.701], [-2.074, 8.368, -7.254], [-6.305, 8.392, -7.301], [2.049, 4.195, -7.348], [-2.037, 4.16, -7.31], [-2.08, 6.223, -5.877], [-6.262, 6.328, -5.872], [-6.267, 10.502, -5.919], [2.08, 6.23, -5.918], [0.0, 6.264, -4.326], [-4.176, 6.264, -4.326], [-4.176, 10.439, -4.326], [0.0, 2.088, -4.326], [-4.176, 4.176, -2.748], [-4.176, 8.351, -2.748], [0.0, 0.0, -2.748], [0.0, 4.176, -2.748], [-2.088, 8.351, -1.374], [-6.264, 8.351, -1.374], [2.088, 4.176, -1.374], [-2.088, 4.176, -1.374], [-2.088, 6.264, 0.0], [-6.264, 6.264, 0.0], [-6.264, 10.439, 0.0], [2.088, 6.264, 0.0], [0.0, 6.264, 1.579], [-4.176, 6.264, 1.579], [-4.176, 10.439, 1.579], [0.0, 2.088, 1.579], [-4.176, 4.176, 3.158], [-4.176, 8.351, 3.158], [0.0, 0.0, 3.158], [0.0, 4.176, 3.158], [-2.088, 8.351, 4.531], [-6.264, 8.351, 4.531], [2.088, 4.176, 4.531], [-2.088, 4.176, 4.531], [-2.21, 6.26, 5.875], [-6.294, 6.212, 5.934], [-6.192, 10.471, 5.912], [2.14, 6.264, 5.852], [-6.207, 8.436, 7.808], [-0.024, 6.319, 7.387], [-4.203, 6.392, 7.611], [0.006, 1.974, 7.497], [-4.143, 10.421, 7.692], [-0.013, 4.168, 8.979], [-4.112, 4.197, 9.179], [-2.071, 6.417, 9.354], [-4.119, 8.54, 9.799], [2.008, 6.142, 9.256], [4.201, 4.114, 9.529], [-6.174, 9.534, 11.211], [-6.255, 6.643, 10.03], [-2.005, 4.123, 10.57], [-1.734, 8.451, 10.913], [1.875, 4.017, 10.608], [-4.358, 11.866, 12.146], [0.004, 2.348, 11.034], [-7.867, 9.706, 13.429], [-3.76, 6.807, 11.754], [-0.428, 5.939, 11.584], [-6.307, 5.945, 12.941], [1.022, 3.79, 13.288], [-5.4, 8.707, 13.861], [-3.252, 4.274, 12.945], [2.229, 5.966, 12.351], [-1.782, 7.494, 13.53], [-4.176, 12.017, 15.219], [-4.068, 6.321, 14.242], [0.357, 6.156, 13.985], [-1.772, 5.729, 15.417], [0.236, 7.99, 15.733], [-1.777, 10.362, 15.907], [-4.269, 10.607, 18.023], [0.768, 4.962, 16.215], [-3.761, 8.26, 15.972], [-6.848, 10.296, 15.783], [-1.38, 2.442, 14.907], [-1.688, 7.867, 18.009], [-3.675, 5.87, 17.686], [-6.076, 8.418, 17.848], [3.249, 5.912, 17.757], [0.82, 6.99, 18.714], [-1.654, 10.335, 19.492], [1.158, 2.933, 19.108], [-1.165, 4.662, 18.222]]}}, {"contact_face": "(110)", "contact_strains_percent": [4.0, -1.9], "area_angstrom2": 52.3, "formula": "As16Ga21Li35Sb12", "electron_barrier_eV": -0.43, "hole_barrier_eV": 0.84, "interface_energy_J_per_m2": -2.3, "rough_electron_barriers_at_the_semiconductors_upper_and_lower_faces_from_the_field_in_its_middle_eV": [-0.67, -0.2], "depth_of_the_deepest_atom_whose_bonding_differs_from_the_bulks_angstrom": 5.9, "k_mesh": [6, 4, 1], "largest_force_eV_per_angstrom": 0.061, "relaxation_settled": true, "thickest_mixed_layer_angstrom": 6.3, "contact_atoms": 35, "contact_atoms_over_3.6_angstrom_from_the_semiconductors": 2, "structure_from_the_learned_potential": {"lattice_angstrom": [[4.176, 4.176, 0.0], [-8.351, 4.176, 0.0], [-3.897, -1.475, 34.687]], "species": ["As", "As", "Li", "Li", "Li", "Li", "As", "Li", "Li", "Li", "Li", "Ga", "Li", "Sb", "Sb", "Li", "Sb", "Li", "Ga", "Ga", "Ga", "As", "As", "As", "Ga", "Ga", "Ga", "Sb", "Sb", "Sb", "Ga", "Ga", "Ga", "As", "As", "As", "Ga", "Ga", "Ga", "Sb", "Sb", "Sb", "Ga", "Ga", "Ga", "As", "As", "As", "Ga", "Ga", "Ga", "Li", "Sb", "Sb", "Sb", "Ga", "Ga", "Li", "Li", "Li", "Li", "Li", "As", "As", "As", "Li", "Li", "Li", "Li", "Li", "Li", "As", "Li", "Li", "Li", "Li", "Li", "Li", "Li", "Li", "Li", "Li", "Li", "Li"], "cartesian_positions_angstrom": [[-5.856, 3.123, -14.886], [2.08, 3.098, -15.017], [-0.405, 5.013, -14.846], [-3.747, 5.596, -14.462], [-1.592, 1.332, -14.419], [-6.759, 5.144, -13.774], [-1.98, 3.667, -13.515], [-4.257, 3.331, -12.887], [3.198, 3.381, -12.685], [-2.1, 6.053, -12.401], [0.455, 3.509, -12.781], [-2.122, 1.555, -11.972], [-2.085, 4.023, -10.704], [-4.087, 6.264, -10.438], [-0.115, 6.262, -10.353], [-6.24, 4.367, -10.476], [0.012, 2.04, -10.322], [2.101, 3.832, -10.164], [-4.136, 4.207, -8.688], [-0.074, 4.158, -8.643], [-4.114, 8.299, -8.635], [-6.223, 4.191, -7.287], [2.087, 4.175, -7.316], [-2.108, 4.193, -7.262], [-2.085, 6.286, -5.887], [-6.265, 6.281, -5.898], [-2.089, 2.088, -5.9], [-4.176, 2.088, -4.326], [-4.176, 6.264, -4.326], [0.0, 2.088, -4.326], [-4.176, 4.176, -2.748], [0.0, 0.0, -2.748], [0.0, 4.176, -2.748], [-6.264, 4.176, -1.374], [2.088, 4.176, -1.374], [-2.088, 4.176, -1.374], [-2.088, 6.264, 0.0], [-6.264, 6.264, 0.0], [-2.088, 2.088, 0.0], [-4.176, 2.088, 1.579], [-4.176, 6.264, 1.579], [0.0, 2.088, 1.579], [-4.176, 4.176, 3.158], [0.0, 0.0, 3.158], [0.0, 4.176, 3.158], [-6.264, 4.176, 4.531], [2.088, 4.176, 4.531], [-2.088, 4.176, 4.531], [-2.041, 6.277, 5.911], [-6.31, 6.207, 5.851], [-2.119, 2.146, 5.886], [2.04, 4.199, 7.568], [-4.187, 6.293, 7.516], [0.003, 2.136, 7.549], [-0.004, 6.176, 7.601], [-4.151, 4.19, 9.176], [-8.273, 4.212, 9.33], [-1.951, 2.212, 9.448], [-2.209, 6.176, 9.421], [-0.066, 4.086, 9.445], [2.131, 2.081, 9.466], [-4.106, 2.122, 10.938], [-6.165, 4.104, 10.749], [2.15, 4.245, 10.754], [-2.279, 4.208, 10.946], [1.886, 2.086, 12.083], [-0.056, -0.018, 12.402], [-1.649, 2.17, 12.318], [-2.247, 6.254, 12.567], [0.226, 4.257, 12.935], [-4.199, 4.247, 12.836], [0.278, 1.943, 13.956], [-1.756, 1.298, 15.213], [-7.438, 3.974, 15.225], [-4.556, 2.605, 15.407], [0.1, 3.632, 15.75], [-5.71, 6.312, 14.915], [-2.89, 5.198, 15.658], [2.776, 3.73, 18.071], [-3.016, 6.02, 18.81], [0.22, 5.366, 18.129], [0.484, 2.093, 18.606], [-5.404, 4.69, 17.521], [-2.118, 3.106, 17.622]]}, "structure_relaxed_in_r2scan": {"lattice_angstrom": [[4.176, 4.176, 0.0], [-8.351, 4.176, 0.0], [-3.884, -1.431, 34.655]], "species": ["As", "As", "Li", "Li", "Li", "Li", "As", "Li", "Li", "Li", "Li", "Ga", "Li", "Sb", "Sb", "Li", "Sb", "Li", "Ga", "Ga", "Ga", "As", "As", "As", "Ga", "Ga", "Ga", "Sb", "Sb", "Sb", "Ga", "Ga", "Ga", "As", "As", "As", "Ga", "Ga", "Ga", "Sb", "Sb", "Sb", "Ga", "Ga", "Ga", "As", "As", "As", "Ga", "Ga", "Ga", "Li", "Sb", "Sb", "Sb", "Ga", "Ga", "Li", "Li", "Li", "Li", "Li", "As", "As", "As", "Li", "Li", "Li", "Li", "Li", "Li", "As", "Li", "Li", "Li", "Li", "Li", "Li", "Li", "Li", "Li", "Li", "Li", "Li"], "cartesian_positions_angstrom": [[-5.836, 3.125, -14.842], [2.12, 3.053, -14.966], [-0.437, 4.995, -14.919], [-3.786, 5.566, -14.569], [-1.6, 1.327, -14.495], [-6.736, 5.119, -13.757], [-1.945, 3.642, -13.487], [-4.248, 3.366, -12.89], [3.263, 3.38, -12.711], [-2.109, 6.04, -12.467], [0.507, 3.511, -12.789], [-2.092, 1.566, -11.962], [-2.081, 4.047, -10.71], [-4.1, 6.256, -10.465], [-0.098, 6.252, -10.347], [-6.239, 4.316, -10.53], [0.039, 2.042, -10.324], [2.102, 3.861, -10.173], [-4.157, 4.203, -8.695], [-0.075, 4.149, -8.627], [-4.108, 8.284, -8.64], [-6.229, 4.198, -7.27], [2.083, 4.182, -7.307], [-2.118, 4.194, -7.253], [-2.089, 6.287, -5.899], [-6.269, 6.285, -5.906], [-2.086, 2.087, -5.909], [-4.176, 2.088, -4.326], [-4.176, 6.264, -4.326], [0.0, 2.088, -4.326], [-4.176, 4.176, -2.748], [0.0, 0.0, -2.748], [0.0, 4.176, -2.748], [-6.264, 4.176, -1.374], [2.088, 4.176, -1.374], [-2.088, 4.176, -1.374], [-2.088, 6.264, 0.0], [-6.264, 6.264, 0.0], [-2.088, 2.088, 0.0], [-4.176, 2.088, 1.579], [-4.176, 6.264, 1.579], [0.0, 2.088, 1.579], [-4.176, 4.176, 3.158], [0.0, 0.0, 3.158], [0.0, 4.176, 3.158], [-6.264, 4.176, 4.531], [2.088, 4.176, 4.531], [-2.088, 4.176, 4.531], [-2.031, 6.272, 5.916], [-6.314, 6.201, 5.864], [-2.112, 2.147, 5.9], [2.031, 4.19, 7.617], [-4.189, 6.282, 7.507], [0.01, 2.115, 7.554], [0.001, 6.183, 7.6], [-4.143, 4.189, 9.211], [-8.262, 4.179, 9.346], [-1.959, 2.215, 9.464], [-2.209, 6.182, 9.421], [-0.07, 4.094, 9.455], [2.119, 2.053, 9.491], [-4.13, 2.14, 11.023], [-6.142, 4.08, 10.792], [2.149, 4.241, 10.733], [-2.247, 4.222, 10.932], [1.988, 2.075, 12.146], [-0.04, -0.031, 12.411], [-1.716, 2.142, 12.35], [-2.231, 6.268, 12.588], [0.132, 4.224, 12.914], [-4.119, 4.244, 12.882], [0.266, 1.928, 13.921], [-1.785, 1.368, 15.202], [-7.51, 4.006, 15.301], [-4.576, 2.604, 15.463], [0.136, 3.596, 15.749], [-5.751, 6.318, 14.932], [-2.891, 5.18, 15.717], [2.789, 3.76, 18.031], [-2.978, 6.032, 18.675], [0.245, 5.403, 18.047], [0.516, 2.12, 18.533], [-5.444, 4.712, 17.524], [-2.106, 3.097, 17.643]]}}, {"contact_face": "(211)", "contact_strains_percent": [3.4, -5.0], "area_angstrom2": 87.2, "formula": "As24Ga38Li54Sb21", "electron_barrier_eV": -0.38, "hole_barrier_eV": 0.79, "interface_energy_J_per_m2": -2.29, "rough_electron_barriers_at_the_semiconductors_upper_and_lower_faces_from_the_field_in_its_middle_eV": [-0.74, -0.02], "depth_of_the_deepest_atom_whose_bonding_differs_from_the_bulks_angstrom": 7.3, "k_mesh": [4, 4, 1], "largest_force_eV_per_angstrom": 0.039, "relaxation_settled": true, "thickest_mixed_layer_angstrom": 7.2, "contact_atoms": 54, "contact_atoms_over_3.6_angstrom_from_the_semiconductors": 1, "structure_from_the_learned_potential": {"lattice_angstrom": [[4.176, 8.351, 0.0], [-8.351, 4.176, 0.0], [0.291, 3.716, 34.187]], "species": ["As", "As", "As", "Li", "Li", "Li", "Li", "Li", "Sb", "As", "Li", "Li", "Li", "Li", "Li", "Ga", "Ga", "Li", "Li", "Li", "Li", "Li", "Ga", "Ga", "Ga", "Li", "Sb", "Li", "Sb", "Sb", "Sb", "Sb", "Li", "Li", "Ga", "Ga", "Ga", "Ga", "Ga", "As", "As", "As", "As", "As", "Ga", "Ga", "Ga", "Ga", "Ga", "Sb", "Sb", "Sb", "Sb", "Sb", "Ga", "Ga", "Ga", "Ga", "Ga", "As", "As", "As", "As", "As", "Ga", "Ga", "Ga", "Ga", "Ga", "Sb", "Sb", "Sb", "Sb", "Sb", "Ga", "Ga", "Ga", "Ga", "Ga", "As", "As", "As", "As", "As", "Ga", "Ga", "Ga", "Ga", "Ga", "Li", "Li", "Li", "Sb", "Sb", "Sb", "Sb", "Sb", "Ga", "Ga", "Li", "Li", "Ga", "Li", "Li", "Li", "Li", "As", "As", "Li", "Li", "As", "Li", "As", "As", "Li", "Li", "Li", "Li", "Li", "Li", "Li", "Li", "Li", "Li", "Li", "Li", "Li", "Li", "Li", "Li", "Li", "Li", "Li", "Li", "Li", "Li", "Li"], "cartesian_positions_angstrom": [[1.974, 5.208, -17.299], [0.241, 10.018, -17.02], [-2.306, 6.941, -16.877], [3.267, 7.197, -16.183], [-3.282, 3.785, -15.725], [1.392, 2.999, -15.877], [-1.543, 8.867, -15.377], [-2.461, 1.202, -15.031], [-5.348, 5.258, -14.433], [-0.915, 3.37, -14.76], [-2.075, 5.75, -14.492], [-3.952, 7.655, -13.594], [-0.896, 10.998, -13.545], [-6.694, 9.576, -14.684], [0.291, 1.024, -14.441], [2.737, 7.671, -13.5], [-3.558, 10.503, -14.154], [-3.727, 4.726, -12.377], [-0.262, 4.534, -12.568], [-6.288, 6.8, -12.28], [-1.808, 2.045, -12.525], [0.235, 7.849, -12.681], [-2.348, 9.378, -12.021], [-2.058, 6.74, -11.878], [2.263, 5.629, -12.119], [-7.176, 3.885, -11.973], [-4.197, 2.086, -10.72], [2.253, 8.258, -10.738], [-0.022, 2.163, -10.423], [-4.239, 6.336, -10.258], [0.075, 6.282, -10.22], [-4.175, 10.305, -10.221], [-2.075, 4.237, -10.166], [-6.249, 8.238, -10.058], [0.006, 8.492, -8.749], [-4.342, 4.11, -8.806], [-8.322, 4.259, -8.732], [-4.053, 8.314, -8.519], [-0.02, 4.1, -8.527], [-6.292, 4.157, -7.306], [2.105, 4.169, -7.218], [2.097, 8.407, -7.352], [-2.184, 4.16, -7.321], [-1.999, 8.377, -7.243], [-2.086, 10.452, -5.882], [-6.263, 6.24, -5.887], [2.079, 6.32, -5.911], [-2.085, 2.092, -5.906], [-2.084, 6.255, -5.907], [-4.176, 2.088, -4.326], [-4.176, 6.264, -4.326], [-4.176, 10.439, -4.326], [0.0, 2.088, -4.326], [0.0, 6.264, -4.326], [-4.176, 4.176, -2.748], [-4.176, 8.351, -2.748], [0.0, 0.0, -2.748], [0.0, 4.176, -2.748], [0.0, 8.351, -2.748], [-6.264, 4.176, -1.374], [2.088, 4.176, -1.374], [2.088, 8.351, -1.374], [-2.088, 4.176, -1.374], [-2.088, 8.351, -1.374], [-2.088, 10.439, 0.0], [-6.264, 6.264, 0.0], [2.088, 6.264, 0.0], [-2.088, 2.088, 0.0], [-2.088, 6.264, 0.0], [-4.176, 2.088, 1.579], [-4.176, 6.264, 1.579], [-4.176, 10.439, 1.579], [0.0, 2.088, 1.579], [0.0, 6.264, 1.579], [-4.176, 4.176, 3.158], [-4.176, 8.351, 3.158], [0.0, 0.0, 3.158], [0.0, 4.176, 3.158], [0.0, 8.351, 3.158], [-6.264, 4.176, 4.531], [2.088, 4.176, 4.531], [2.088, 8.351, 4.531], [-2.088, 4.176, 4.531], [-2.088, 8.351, 4.531], [-2.102, 10.501, 5.91], [-6.277, 6.191, 5.894], [2.091, 6.336, 5.918], [-2.04, 2.038, 5.922], [-2.186, 6.251, 5.848], [-2.006, 4.19, 7.657], [-6.185, 8.338, 7.44], [-2.131, 8.32, 7.512], [0.034, 2.289, 7.599], [-4.15, 10.341, 7.628], [-4.16, 2.188, 7.564], [-0.057, 6.189, 7.53], [-4.219, 6.273, 7.621], [0.117, 0.083, 8.99], [0.139, 8.356, 9.139], [1.504, 5.856, 9.722], [-1.752, 2.661, 10.468], [-4.023, 4.266, 9.524], [-1.777, 10.513, 9.613], [-4.048, 8.222, 9.571], [-1.864, 6.005, 10.031], [-6.474, 6.592, 9.859], [2.252, 8.318, 10.39], [-6.43, 4.25, 10.865], [0.622, 9.479, 11.963], [-4.425, 10.586, 10.831], [-1.638, 8.361, 10.946], [0.111, 4.259, 12.674], [-1.923, 2.899, 13.159], [-5.96, 8.505, 11.451], [1.635, 6.681, 12.316], [-0.612, 0.721, 12.498], [-3.693, 7.632, 12.25], [-3.802, 4.281, 12.174], [-2.157, 10.539, 12.415], [-6.212, 6.194, 12.685], [-2.362, 4.664, 14.923], [-8.47, 3.278, 15.3], [-3.247, 1.557, 14.844], [-5.163, 9.188, 13.799], [-1.193, 7.329, 13.376], [-5.509, 4.274, 15.777], [-0.585, 2.016, 15.179], [-2.255, 9.339, 15.219], [1.253, 7.217, 15.266], [-4.162, 6.906, 15.288], [1.183, 4.334, 15.719], [-3.525, 2.839, 17.424], [-7.947, 4.202, 17.864], [-0.309, 8.711, 17.482], [-4.314, 9.594, 17.222], [-1.169, 6.062, 17.019], [-5.804, 6.876, 17.885]]}, "structure_relaxed_in_r2scan": {"lattice_angstrom": [[4.176, 8.351, 0.0], [-8.351, 4.176, 0.0], [0.354, 3.752, 34.133]], "species": ["As", "As", "As", "Li", "Li", "Li", "Li", "Li", "Sb", "As", "Li", "Li", "Li", "Li", "Li", "Ga", "Ga", "Li", "Li", "Li", "Li", "Li", "Ga", "Ga", "Ga", "Li", "Sb", "Li", "Sb", "Sb", "Sb", "Sb", "Li", "Li", "Ga", "Ga", "Ga", "Ga", "Ga", "As", "As", "As", "As", "As", "Ga", "Ga", "Ga", "Ga", "Ga", "Sb", "Sb", "Sb", "Sb", "Sb", "Ga", "Ga", "Ga", "Ga", "Ga", "As", "As", "As", "As", "As", "Ga", "Ga", "Ga", "Ga", "Ga", "Sb", "Sb", "Sb", "Sb", "Sb", "Ga", "Ga", "Ga", "Ga", "Ga", "As", "As", "As", "As", "As", "Ga", "Ga", "Ga", "Ga", "Ga", "Li", "Li", "Li", "Sb", "Sb", "Sb", "Sb", "Sb", "Ga", "Ga", "Li", "Li", "Ga", "Li", "Li", "Li", "Li", "As", "As", "Li", "Li", "As", "Li", "As", "As", "Li", "Li", "Li", "Li", "Li", "Li", "Li", "Li", "Li", "Li", "Li", "Li", "Li", "Li", "Li", "Li", "Li", "Li", "Li", "Li", "Li", "Li", "Li"], "cartesian_positions_angstrom": [[1.946, 5.115, -17.289], [0.188, 10.03, -16.985], [-2.297, 6.875, -17.021], [3.307, 7.086, -16.179], [-3.31, 3.812, -15.769], [1.307, 3.005, -15.858], [-1.636, 8.841, -15.45], [-2.526, 1.169, -14.989], [-5.334, 5.332, -14.428], [-1.023, 3.342, -14.707], [-2.102, 5.847, -14.542], [-4.099, 7.688, -13.362], [-0.973, 11.038, -13.614], [-6.54, 9.622, -14.668], [0.254, 0.981, -14.499], [2.753, 7.706, -13.482], [-3.6, 10.315, -14.177], [-3.591, 4.673, -12.492], [-0.198, 4.535, -12.61], [-6.325, 6.749, -12.233], [-1.726, 1.992, -12.53], [0.271, 7.75, -12.741], [-2.357, 9.395, -12.037], [-2.018, 6.73, -11.873], [2.285, 5.6, -12.133], [-7.263, 3.897, -12.068], [-4.213, 2.091, -10.744], [2.256, 8.236, -10.758], [0.006, 2.15, -10.386], [-4.224, 6.333, -10.305], [0.082, 6.269, -10.196], [-4.177, 10.305, -10.202], [-2.061, 4.185, -10.159], [-6.247, 8.249, -10.048], [0.009, 8.482, -8.777], [-4.348, 4.094, -8.841], [-8.347, 4.234, -8.719], [-4.028, 8.298, -8.534], [-0.014, 4.101, -8.514], [-6.301, 4.167, -7.31], [2.13, 4.177, -7.217], [2.089, 8.408, -7.325], [-2.185, 4.16, -7.304], [-1.98, 8.383, -7.233], [-2.091, 10.462, -5.895], [-6.263, 6.245, -5.904], [2.084, 6.321, -5.922], [-2.088, 2.094, -5.912], [-2.076, 6.251, -5.919], [-4.176, 2.088, -4.326], [-4.176, 6.264, -4.326], [-4.176, 10.439, -4.326], [0.0, 2.088, -4.326], [0.0, 6.264, -4.326], [-4.176, 4.176, -2.748], [-4.176, 8.351, -2.748], [0.0, 0.0, -2.748], [0.0, 4.176, -2.748], [0.0, 8.351, -2.748], [-6.264, 4.176, -1.374], [2.088, 4.176, -1.374], [2.088, 8.351, -1.374], [-2.088, 4.176, -1.374], [-2.088, 8.351, -1.374], [-2.088, 10.439, 0.0], [-6.264, 6.264, 0.0], [2.088, 6.264, 0.0], [-2.088, 2.088, 0.0], [-2.088, 6.264, 0.0], [-4.176, 2.088, 1.579], [-4.176, 6.264, 1.579], [-4.176, 10.439, 1.579], [0.0, 2.088, 1.579], [0.0, 6.264, 1.579], [-4.176, 4.176, 3.158], [-4.176, 8.351, 3.158], [0.0, 0.0, 3.158], [0.0, 4.176, 3.158], [0.0, 8.351, 3.158], [-6.264, 4.176, 4.531], [2.088, 4.176, 4.531], [2.088, 8.351, 4.531], [-2.088, 4.176, 4.531], [-2.088, 8.351, 4.531], [-2.104, 10.487, 5.899], [-6.27, 6.191, 5.913], [2.066, 6.337, 5.911], [-2.017, 2.035, 5.919], [-2.17, 6.254, 5.863], [-2.053, 4.173, 7.685], [-6.22, 8.342, 7.438], [-2.135, 8.304, 7.584], [0.037, 2.276, 7.623], [-4.163, 10.353, 7.609], [-4.163, 2.199, 7.546], [-0.063, 6.177, 7.571], [-4.214, 6.273, 7.648], [0.121, 0.071, 9.034], [0.141, 8.384, 9.14], [1.674, 5.939, 9.66], [-1.866, 2.68, 10.574], [-4.088, 4.25, 9.526], [-1.886, 10.536, 9.585], [-4.095, 8.289, 9.59], [-1.912, 6.038, 10.024], [-6.517, 6.574, 9.921], [2.237, 8.351, 10.398], [-6.453, 4.249, 10.905], [0.583, 9.39, 12.071], [-4.369, 10.628, 11.116], [-1.666, 8.422, 10.916], [0.123, 4.165, 12.806], [-2.037, 2.839, 13.168], [-6.004, 8.515, 11.433], [1.618, 6.668, 12.292], [-0.683, 0.722, 12.534], [-3.724, 7.653, 12.236], [-3.749, 4.388, 12.248], [-2.078, 10.629, 12.595], [-6.181, 6.189, 12.758], [-2.361, 4.697, 14.886], [-8.268, 3.308, 15.235], [-3.39, 1.563, 14.921], [-5.178, 9.212, 13.777], [-1.224, 7.221, 13.274], [-5.476, 4.346, 15.735], [-0.639, 1.97, 15.122], [-2.306, 9.163, 15.181], [1.363, 7.188, 15.189], [-4.205, 6.879, 15.225], [1.214, 4.298, 15.723], [-3.405, 2.876, 17.506], [-7.972, 4.041, 17.92], [-0.231, 8.699, 17.47], [-4.365, 9.647, 17.119], [-1.13, 6.039, 17.026], [-5.779, 6.929, 17.892]]}}], "notes_on_the_results": {"notes": ["in cells 1, 2, 3 and 4 the two interfaces together are rich in the semiconductor's anions, as the search could choose among a face's endings and add atoms; a real contact with fewer to draw on could have another barrier", "in cells 1 and 2 none of the contact's atoms is clear of the semiconductor's, so the Fermi level is the reacted layer's, which needn't be a metal", "at electron barriers under 0.19 eV the Fermi level is inside r²SCAN's own conduction band, whose electrons may hold the barrier up", "in all of its cells the two crystals have mixed, so the interface isn't abrupt: the barrier there is that of the mixed layer found, and not of the contact's own crystal and face, and the interface energy includes the heat of that reaction, as far as this thin cell and short search let it go", "the search could add or remove atoms at the chemical potentials given, as if from a reservoir, and the interface energy includes what that gained; had the two crystals been their only source, with pure elements left over or the alloy's proportions shifted, the same cells would give −2.22 J/m², or less if those elements reacted in turn", "in cells 1, 2 and 4 the thin contact has sheared, changed its structure or lost its order, as most atoms in its middle have left its crystal's sites, and the interface energy includes what that gained", "along (001) this ordered alloy is a stack of pure planes, and the search tried only three of each face's four endings, so which parent compound's layer meets the contact, and a surplus of up to a plane, may come from that limit or from only a slight preference"]}, "run_times": ["structure search with the learned potential PET-MAD, 7 runs (84 to 150 atoms): 339 to 875 s each on 16 vCPUs (AMD EPYC).", "r²SCAN relaxation in our DFT code, 4 runs (84 to 150 atoms): 57 to 553 s each on 16 vCPUs (AMD EPYC, Intel Xeon).", "r²SCAN single point in our DFT code (150 atoms): 1,191 s on 16 vCPUs (Intel Xeon).", "r²SCAN single point in our DFT code, 3 runs (84 to 137 atoms): 115 to 286 s each on 16 vCPUs (AMD EPYC)."]}